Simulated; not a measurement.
{"formula": "C7H5CuN6S", "space_group": "P2_1/c", "property": "electric field gradients and quadrupole couplings", "method": {"name": "r²SCAN+rVV10", "program": "dft", "known_error": "In our tests on 74 crystals, 83 quadrupole couplings of various elements lay typically 10% from the measured ones, and within 25% four times in five, though small ones can be far off."}, "notes": ["The gradients are for atoms at rest. Vzz is the tensor's principal value of largest size. A coupling is the size of eQVzz/h, for the isotope's tabulated quadrupole moment Q (Stone, IAEA, INDC(NDS)-0833, 2021). A site's number counts its element's sites in the structure's order.", "Our tests had no ²H, and no ¹⁴N in a molecule. Where water or a CH₃, NH₃ or NH₄ group turns, a measured coupling is an average, and can be far smaller.", "The remaining notes are on the crystal's structure and ground state.", "r²SCAN+rVV10 puts Cu's and Ag's filled d levels too high, so such a compound's gap is typically 0.6 to 1.1 eV too narrow, and can close."], "caution": "Some of these results are doubtful; see the notes after them.", "values": {"sites": {"Cu": {"Vzz_1e21_V_per_m2": 6.21, "asymmetry": 0.37, "Vzz_axis": "at 76° to its shortest bond (to N)", "isotope": "63Cu", "quadrupole_coupling_size_MHz": 33.1, "highest_NQR_line_MHz": 16.9}, "C1": {"Vzz_1e21_V_per_m2": -1.28, "asymmetry": 0.25}, "C2": {"Vzz_1e21_V_per_m2": 2.93, "asymmetry": 0.26}, "C3": {"Vzz_1e21_V_per_m2": 3.57, "asymmetry": 0.31}, "C4": {"Vzz_1e21_V_per_m2": -3.54, "asymmetry": 0.73}, "C5": {"Vzz_1e21_V_per_m2": -2.86, "asymmetry": 0.06}, "C6": {"Vzz_1e21_V_per_m2": 3.08, "asymmetry": 0.34}, "C7": {"Vzz_1e21_V_per_m2": -3.42, "asymmetry": 0.77}, "N1": {"Vzz_1e21_V_per_m2": -8.78, "asymmetry": 0.27, "isotope": "14N", "quadrupole_coupling_size_MHz": 4.34, "highest_NQR_line_MHz": 3.55}, "N2": {"Vzz_1e21_V_per_m2": -6.94, "asymmetry": 0.87, "isotope": "14N", "quadrupole_coupling_size_MHz": 3.43, "highest_NQR_line_MHz": 3.32}, "N3": {"Vzz_1e21_V_per_m2": -6.43, "asymmetry": 0.7, "isotope": "14N", "quadrupole_coupling_size_MHz": 3.18, "highest_NQR_line_MHz": 2.93}, "N4": {"Vzz_1e21_V_per_m2": -8.22, "asymmetry": 0.6, "isotope": "14N", "quadrupole_coupling_size_MHz": 4.06, "highest_NQR_line_MHz": 3.66}, "N5": {"Vzz_1e21_V_per_m2": -2.99, "asymmetry": 0.14, "isotope": "14N", "quadrupole_coupling_size_MHz": 1.48, "highest_NQR_line_MHz": 1.16}, "N6": {"Vzz_1e21_V_per_m2": 2.09, "asymmetry": 0.16, "isotope": "14N", "quadrupole_coupling_size_MHz": 1.03, "highest_NQR_line_MHz": 0.815}, "H1": {"Vzz_1e21_V_per_m2": 2.77, "asymmetry": 0.05, "isotope": "2H", "quadrupole_coupling_size_MHz": 0.192, "highest_NQR_line_MHz": 0.146}, "H2": {"Vzz_1e21_V_per_m2": 2.59, "asymmetry": 0.12, "isotope": "2H", "quadrupole_coupling_size_MHz": 0.179, "highest_NQR_line_MHz": 0.139}, "H3": {"Vzz_1e21_V_per_m2": 2.67, "asymmetry": 0.07, "isotope": "2H", "quadrupole_coupling_size_MHz": 0.184, "highest_NQR_line_MHz": 0.142}, "H4": {"Vzz_1e21_V_per_m2": 2.71, "asymmetry": 0.08, "isotope": "2H", "quadrupole_coupling_size_MHz": 0.187, "highest_NQR_line_MHz": 0.144}, "H5": {"Vzz_1e21_V_per_m2": 2.71, "asymmetry": 0.07, "isotope": "2H", "quadrupole_coupling_size_MHz": 0.188, "highest_NQR_line_MHz": 0.144}, "S": {"Vzz_1e21_V_per_m2": 21.2, "asymmetry": 0.21, "isotope": "33S", "quadrupole_coupling_size_MHz": 35.5, "highest_NQR_line_MHz": 17.9}}}, "structure": {"cell": {"a": 5.622, "b": 17.792, "c": 8.945, "beta": 102.05}, "sites": [["Cu", "4e", 0.159, 0.028, 0.3503], ["C", "4e", 0.084, 0.1752, 0.521], ["C", "4e", 0.2078, 0.1951, 0.9776], ["C", "4e", 0.2317, 0.2274, 0.4561], ["C", "4e", 0.3483, 0.1456, 0.9157], ["C", "4e", 0.384, 0.5381, 0.283], ["C", "4e", 0.4027, 0.2024, 0.3739], ["C", "4e", 0.4613, 0.7458, 0.6855], ["N", "4e", 0.0641, 0.6972, 0.8877], ["N", "4e", 0.0783, 0.5763, 0.9121], ["N", "4e", 0.0777, 0.0997, 0.5039], ["N", "4e", 0.1615, 0.6348, 0.8478], ["N", "4e", 0.4488, 0.0265, 0.2737], ["N", "4e", 0.4923, 0.6719, 0.6648], ["H", "4e", 0.0783, 0.1738, 0.0413], ["H", "4e", 0.3858, 0.6366, 0.7158], ["H", "4e", 0.326, 0.7396, 0.2509], ["H", "4e", 0.3354, 0.0852, 0.9262], ["H", "4e", 0.4295, 0.1431, 0.3568], ["S", "4e", 0.1526, 0.5527, 0.3638]], "relaxed_in": "r²SCAN+rVV10", "starting_structure": "a measured one from the Crystallography Open Database"}, "ground_state": {"method": "r²SCAN+rVV10", "program": "dft", "energy_above_hull_meV_per_atom": 270, "magnetic_order": "none"}, "notes_on_the_results": {"notes": ["By Löwdin's projections, Cu's d orbitals hold 9.70 electrons, and dxy + dx²−y² − (dxz + dyz)/2 − dz² is +0.01, with z along the axis of Vzz. These counts move charge from anions to cations, so they compare only between sites with like neighbours, and to about 0.03 electron. A positive imbalance makes Vzz more positive, but uneven p orbitals, which aren't counted, often outweigh it.", "Where the asymmetry is near 1, Vzz's sign and axis say little.", "The remaining notes are on the crystal's structure and ground state.", "Its volume ends 5% smaller than in the measured structure from which it began. The calculation leaves out thermal and zero-point expansion."]}, "run_times": {"this_property": ["r²SCAN+rVV10 single point with electric field gradients (80 atoms, 56 k-points): 46 s on 16 vCPUs (AMD EPYC).", "r²SCAN+rVV10 single point (80 atoms, 56 k-points): 73 s on 16 vCPUs (AMD EPYC).", "Together these used 32 vCPU-minutes."]}}